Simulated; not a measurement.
{"formula": "Ag3Sn0.5Sb0.5", "space_group": "Pmmn", "property": "random alloy", "of": {"alloy": "Ag3Sn1-xSbx", "x": 0.5}, "method": {"name": "r²SCAN on a special quasirandom cell of 64 atoms, at 0 K and without the entropy of mixing", "program": "The DFT code, and icet 4.0 for the arrangement", "known_error": "We have no test on such alloys, and in our tests on eight alloys of two metals, the mixing energy missed the measured or fitted one by 17 meV per atom on average, and by 48 in Cu–Au."}, "notes": ["Neither end member was found to have moments, and the cell was calculated without spin.", "The distances are means over each shared site's 12 nearest atoms.", "The formation energy is relative to fcc Ag, rhombohedral Sb and grey Sn.", "r²SCAN puts grey tin, the reference for Sn, about 0.1 eV per atom too far below white tin, the metal (against the real difference in Mehl et al., arXiv:2010.07168). So a metal's formation energy can be about 0.1 eV too high for each Sn atom, as our fit to measured intermetallics also finds, with a wide scatter. That changes its energy above the hull only where elemental Sn is a competing phase."], "structure": {"origin_choice": 2, "cell": {"a": 4.811, "b": 6.056, "c": 5.256}, "sites": [["Ag", "2a", 0.25, 0.25, 0.1751], ["Ag", "4e", 0.25, 0.0009, 0.6598], [{"Sn": 0.5, "Sb": 0.5}, "2b", 0.25, 0.75, 0.1687]], "relaxed_in": "r²SCAN", "starting_structure": "one between the relaxed Ag3Sn and Ag3Sb, both begun in the structure of Ag3Sn, which is a measured one from the Crystallography Open Database"}, "values": {"mixing_energy_meV_per_atom": -1.4, "interaction_parameter_eV_per_shared_site": -0.023, "formation_energy_eV_per_atom": 0.03, "density_g_per_cm3": 9.62, "volume_Å3_per_atom": 19.14, "volume_above_vegards_law_percent": 0.0, "mean_nearest_neighbour_distances_Å": {"Ag–Sn": 3.0, "Ag–Sb": 3.03}}, "ground_state": {"method": "r²SCAN", "program": "dft", "energy_above_hull_meV_per_atom": 35}, "notes_on_the_results": {"notes": ["Among measured and predicted phases the hull is of Ag and SnSb (C2/m), and lies 36 meV per atom below the end members in this structure, from which the mixing energy is taken.", "The mixing energy takes the end members on their usual meshes, and would be −0.8 meV per atom with them on the cell's own k-points. In our tests on small cells of metals, the k-points left errors of up to 4 meV per atom in the mixing energy.", "The structure is the supercell's average, in Ag3Sn's symmetry, and the atoms lie up to 0.05 Å from its sites. A learned potential took the relaxation's first steps, and DFT finished it.", "Another structure of this formula, one from the Materials Project in space group Pmm2, lies 1 meV per atom above the crystal, which counts as a tie, and has nearly the same volume."]}, "run_times": {"this_property": ["r²SCAN single point, 5 runs (8 atoms): from 6 s (200 k-points, light settings) to 15 s (200 k-points, spin-polarised, light settings) on 4 vCPUs, summing to 52 s.", "r²SCAN relaxation (8 atoms, 252 k-points, 6 steps): 12 s on 16 vCPUs (Intel Xeon).", "r²SCAN relaxation (8 atoms, 560 k-points, 5 steps): 16 s on 4 vCPUs (AMD EPYC 9R05).", "r²SCAN single point with band energies (8 atoms, 300 k-points, bands at 270 k-points): 24 s on 4 vCPUs (Intel Xeon Platinum 8375C).", "r²SCAN single point with density of states (8 atoms, 128 k-points, 1,024-point k-mesh for the density of states): 31 s on 4 vCPUs (Intel Xeon Platinum 8259CL).", "r²SCAN+SOC single point with density of states (8 atoms, 128 k-points, 1,024-point k-mesh for the density of states): 26 s on 16 vCPUs (Intel Xeon).", "The learned potential PET-MAD, first guess at the structure, which DFT may not use (8 atoms): 14 s on 4 vCPUs (AMD EPYC).", "r²SCAN single point, 5 runs (8 atoms): from 9 s (200 k-points, light settings) to 22 s (560 k-points) on 4 vCPUs (AMD EPYC), summing to 65 s.", "r²SCAN single point, 3 runs: from 22 s (8 atoms, 640 k-points) to 4.7 min (64 atoms, 80 k-points) on 16 vCPUs (AMD EPYC), summing to 5.5 min.", "r²SCAN relaxation, 2 runs: 8 s (8 atoms, 240 k-points, 5 steps) and 4.4 min (64 atoms, 36 k-points, 4 steps) on 16 vCPUs (AMD EPYC).", "r²SCAN single point with band energies, 2 runs (8 atoms, 300 k-points): 13 s (bands at 255 k-points) and 20 s (bands at 800 k-points) on 16 vCPUs (AMD EPYC).", "r²SCAN single point with band energies, 2 runs (8 atoms, 300 k-points): 12 s (bands at 31 k-points) and 14 s (bands at 48 k-points) on 4 vCPUs (AMD EPYC).", "The learned potential PET-MAD, relaxations of the shaken end members, with the choice of their supercell (64 atoms): 25 s on 4 vCPUs (AMD EPYC).", "icet and the learned potential PET-MAD, search for a special quasirandom structure, and its relaxation to start DFT from (64 atoms): 34 s on 4 vCPUs (AMD EPYC).", "Together these used 3.3 vCPU-hours.", "Of these, the runs added for a random alloy's supercell (methods run: r²SCAN, a learned potential) used 3.2 vCPU-hours.", "A calculation may also rest on runs that weren't added for it.", "Its runs, timed or not, include those on its pure end members."]}}